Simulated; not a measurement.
{"material": "amorphous Si₇₀N₁₃O₉H₈ at 2.172 g/cm³", "family": "covalent amorphous films", "design": {"base": "Si", "second": "N", "second_percent": 13, "third": "H", "third_percent": 8, "fourth": "O", "fourth_percent": 9, "packing": 89}, "nominal_atomic_percent": {"H": 8.0, "N": 13.0, "O": 9.0, "Si": 70.0}, "method": "One cell of this glass, which learned potentials quenched from the melt and DFT then relaxed. One cell's values scatter about the glass's. Springs hindered gas molecules from forming while it was hot, and O from bonding to C or H. The density is an input. So fast a quench leaves far more dangling bonds than a real film has, and the composition may really crystallise or unmix. VASP then calculated the cells in r²SCAN+rVV10 at one k-point, without spin. A cell counts as relaxed if no force is over 0.15 eV/Å. A learned potential proposes how the ions follow a strain or a field, and directions in which it slides are pinned. That can leave one cell's modulus a fifth too high. The moduli are Voigt's averages, an upper bound. Neighbours are counted within 0.4 Å of the sum of their covalent radii but not across four-membered rings, and their means are over the atoms other than hydrogen. The mean bond length averages each kind of bond's median, and leaves out bonds to hydrogen. The formation energy is from the elements' crystals and molecules, whose runs had their own cutoff and k-meshes, with no correction. The electrons' responses are plain r²SCAN's. The spectrum is of independent electrons on a finer mesh, with the empty bands raised by HSE06's shift. The index is at 633 nm, from ε∞ in a finite field, with that spectrum's dispersion. A defect's absorption can pull a cell's index below √ε∞.", "check_against_measurements": {"summary": "Against measurements on deposited films, at their measured densities, this method's mean error, and its root-mean-square error in a change, were: Young's modulus 15% high and 31% (9 cases, and 4 with no value); index 31% high and 76% (10 cases, and 7 with no value); dielectric constant κ 4% low and 23% (13 cases, and 1 with no value). Over amorphous materials of all sorts, they were 1% high and 2% for 50 bond lengths, and 1% high and 13% for 53 coordination numbers. The index did no better than predicting no change. No formation energy or thermal conductivity was compared.", "properties": {"Young's modulus": {"bar": "missed, with an error in a change of 31%, against a bar of 22% and 143% for predicting no change", "least_change_taken_as_resolved": "37%"}, "dielectric constant κ": {"bar": "missed, with an error in a change of 23%, against a bar of 15% and 40% for predicting no change", "least_change_taken_as_resolved": "27%"}, "mean bond length": {"bar": "missed, with an error in a change of 2.7% among films, against a bar of 2% and 22% for predicting no change", "least_change_taken_as_resolved": "4%"}, "mean coordination number": {"bar": "missed, with an error in a change of 13% (15% among films), against a bar of 10% and 69% for predicting no change", "least_change_taken_as_resolved": "17%"}}, "failed": {"refractive index": "an error in a change of 76%, against a bar of 3.5% and 18% for predicting no change"}}, "atoms_in_the_cell": {"H": 8, "N": 14, "O": 10, "Si": 74}, "density_g_per_cm3": 2.172, "youngs_modulus_gpa": 84.024, "mean_coordination": 3.633, "mean_bond_length_angstrom": 2.156, "formation_energy_ev_per_atom": -0.37, "pressure_gpa": -1.934, "bulk_modulus_gpa": 49.32, "shear_modulus_gpa": 34.548, "failures": [], "structure_from_the_learned_potential": {"cubic_cell_side_angstrom": 12.314, "positions_angstrom": {"H": [[0.016, 2.432, 8.272], [10.007, 2.743, 8.832], [12.173, 2.874, 10.932], [10.043, 7.722, 9.434], [10.418, 5.258, 7.566], [1.907, 1.261, 9.713], [10.959, 5.659, 10.589], [1.281, 3.418, 0.451]], "N": [[11.183, 9.193, 0.436], [10.319, 8.64, 9.757], [9.118, 1.174, 2.612], [1.302, 10.294, 11.997], [9.456, 10.665, 2.646], [9.054, 10.59, 11.749], [9.743, 0.238, 5.093], [11.238, 11.911, 0.206], [8.897, 1.261, 12.284], [11.326, 2.235, 1.041], [1.412, 0.559, 1.019], [11.617, 10.848, 10.078], [8.997, 3.71, 1.745], [11.652, 0.126, 2.889]], "O": [[2.034, 3.672, 7.629], [5.484, 5.49, 7.59], [5.443, 3.731, 9.464], [7.634, 5.199, 9.699], [7.526, 2.927, 8.1], [0.72, 5.965, 8.197], [2.676, 6.35, 6.926], [3.247, 5.224, 9.209], [7.606, 2.878, 10.731], [5.314, 6.234, 10.232]], "Si": [[5.229, 2.093, 5.553], [9.313, 8.754, 5.714], [7.313, 1.541, 11.62], [8.307, 8.086, 1.926], [4.852, 5.198, 9.076], [0.726, 12.052, 3.87], [1.944, 7.515, 1.198], [9.352, 5.287, 1.112], [3.677, 3.759, 4.708], [12.084, 3.367, 5.276], [0.104, 11.909, 6.116], [10.943, 1.327, 5.904], [0.328, 8.386, 5.557], [5.513, 9.289, 6.076], [4.106, 10.757, 1.165], [1.516, 8.636, 9.298], [2.34, 11.319, 6.305], [4.645, 9.16, 11.875], [10.754, 7.031, 4.948], [2.296, 8.868, 11.575], [2.727, 6.036, 4.165], [2.29, 11.694, 0.008], [10.499, 4.978, 6.103], [1.379, 7.332, 7.388], [7.079, 3.671, 9.457], [5.81, 0.458, 4.009], [5.732, 10.073, 10.049], [8.613, 11.564, 8.513], [4.697, 0.311, 8.683], [6.557, 5.857, 6.345], [11.232, 9.905, 6.715], [8.289, 4.32, 5.471], [9.752, 12.234, 11.663], [7.265, 8.441, 9.402], [8.337, 0.037, 6.179], [11.931, 10.482, 11.807], [6.8, 10.933, 4.964], [2.779, 0.09, 10.046], [7.353, 8.049, 6.966], [11.662, 9.452, 9.042], [7.453, 1.619, 2.936], [10.278, 6.851, 2.642], [9.988, 12.211, 3.341], [7.268, 6.33, 0.679], [6.919, 6.452, 10.564], [7.419, 2.36, 6.535], [5.965, 2.267, 1.162], [2.287, 1.103, 2.472], [12.175, 3.406, 0.013], [11.228, 5.587, 12.06], [10.597, 12.23, 9.562], [2.404, 10.605, 8.536], [11.815, 7.626, 1.013], [3.473, 1.037, 6.7], [8.375, 9.69, 3.671], [2.163, 5.202, 8.017], [3.147, 9.104, 2.648], [6.75, 12.248, 9.862], [7.836, 3.873, 3.113], [3.326, 5.535, 1.891], [4.632, 10.339, 8.013], [9.589, 9.795, 0.983], [2.008, 2.87, 6.186], [5.282, 5.796, 4.276], [4.538, 0.555, 2.078], [4.302, 7.935, 4.338], [2.376, 3.498, 2.731], [0.553, 4.782, 3.49], [10.992, 1.801, 8.241], [1.728, 9.939, 4.336], [12.031, 0.655, 1.272], [5.859, 4.856, 2.02], [9.616, 2.164, 1.305], [8.999, 9.725, 10.147]]}}, "structure_relaxed_by_dft": {"cubic_cell_side_angstrom": 12.314, "positions_angstrom": {"H": [[0.023, 2.487, 8.275], [10.017, 2.794, 8.852], [11.847, 2.86, 10.828], [10.087, 7.703, 9.572], [10.447, 5.244, 7.547], [1.87, 1.231, 9.763], [10.97, 5.716, 10.573], [1.246, 3.312, 0.121]], "N": [[11.187, 9.209, 0.44], [10.321, 8.67, 9.768], [9.118, 1.186, 2.624], [1.312, 10.259, 11.986], [9.469, 10.694, 2.657], [9.066, 10.619, 11.739], [9.739, 0.259, 5.116], [11.267, 11.916, 0.185], [8.936, 1.276, 12.285], [11.349, 2.245, 1.04], [1.435, 0.495, 1.035], [11.644, 10.883, 10.047], [8.98, 3.713, 1.749], [11.653, 0.152, 2.882]], "O": [[2.1, 3.672, 7.542], [5.462, 5.467, 7.625], [5.448, 3.717, 9.514], [7.615, 5.224, 9.726], [7.531, 2.93, 8.133], [0.728, 5.925, 8.147], [2.73, 6.372, 6.952], [3.223, 5.188, 9.229], [7.629, 2.904, 10.775], [5.283, 6.235, 10.258]], "Si": [[5.233, 2.103, 5.598], [9.315, 8.763, 5.714], [7.34, 1.543, 11.647], [8.317, 8.122, 1.921], [4.832, 5.171, 9.116], [0.7, 12.043, 3.874], [1.917, 7.458, 1.206], [9.34, 5.29, 1.11], [3.711, 3.751, 4.638], [12.031, 3.356, 5.244], [0.09, 11.94, 6.112], [10.937, 1.34, 5.923], [0.321, 8.369, 5.547], [5.497, 9.307, 6.11], [4.106, 10.678, 1.267], [1.485, 8.614, 9.278], [2.289, 11.311, 6.341], [4.553, 9.315, 11.782], [10.738, 7.033, 4.929], [2.218, 8.777, 11.566], [2.722, 6.036, 4.136], [2.305, 11.657, 0.005], [10.482, 4.974, 6.079], [1.386, 7.315, 7.37], [7.089, 3.678, 9.495], [5.795, 0.459, 4.042], [5.821, 10.142, 10.085], [8.652, 11.6, 8.528], [4.72, 0.309, 8.728], [6.526, 5.838, 6.378], [11.255, 9.912, 6.696], [8.268, 4.317, 5.449], [9.781, 12.254, 11.646], [7.272, 8.436, 9.406], [8.325, 0.039, 6.197], [11.937, 10.485, 11.784], [6.788, 10.937, 4.971], [2.778, 0.08, 10.069], [7.341, 8.046, 6.969], [11.657, 9.472, 9.021], [7.428, 1.589, 2.894], [10.253, 6.866, 2.63], [9.996, 12.236, 3.354], [7.287, 6.383, 0.682], [6.888, 6.472, 10.587], [7.429, 2.367, 6.566], [5.917, 2.183, 1.11], [2.319, 1.04, 2.482], [12.095, 3.372, 12.209], [11.206, 5.598, 12.047], [10.638, 12.282, 9.554], [2.424, 10.578, 8.555], [11.802, 7.625, 1.013], [3.527, 0.987, 6.75], [8.369, 9.724, 3.671], [2.187, 5.188, 7.993], [3.086, 9.035, 2.676], [6.806, 12.311, 9.864], [7.762, 3.841, 3.078], [3.364, 5.499, 1.85], [4.646, 10.298, 8.09], [9.597, 9.82, 0.992], [2.016, 2.846, 6.121], [5.313, 5.866, 4.294], [4.578, 0.478, 2.083], [4.237, 7.943, 4.41], [2.48, 3.428, 2.64], [0.676, 4.672, 3.517], [10.993, 1.85, 8.24], [1.698, 9.936, 4.333], [12.043, 0.656, 1.264], [5.911, 5.023, 2.119], [9.631, 2.178, 1.318], [8.999, 9.751, 10.148]]}}, "run_times": ["melt and quenches on learned NEPs in LAMMPS, and an anneal on PET-MAD-S 1.6, 6 runs (103 to 107 atoms): 2,112 to 5,500 s each on 4 vCPUs (AMD EPYC, Intel Xeon).", "r²SCAN+rVV10 relaxation in VASP, 6 runs (103 to 107 atoms): 524 to 2,309 s each on 16 vCPUs (AMD EPYC, Intel Xeon).", "r²SCAN response to a field in VASP, 4 runs (104 to 107 atoms): 1,815 to 5,041 s each on 16 vCPUs (AMD EPYC).", "r²SCAN response to a field in VASP (again, by damped steps, as the Born charges had missed their sum rule), 3 runs (104 to 107 atoms): 2,098 to 12,105 s each on 16 vCPUs (AMD EPYC, Intel Xeon).", "r²SCAN+rVV10 force constants in VASP, 4 runs (104 to 107 atoms): 720 to 1,164 s each on 16 vCPUs (AMD EPYC).", "r²SCAN+rVV10 elastic constants in VASP, 6 runs (103 to 107 atoms): 693 to 1,852 s each on 16 vCPUs (AMD EPYC, Intel Xeon).", "HSE06 levels in VASP, 4 runs (104 to 107 atoms): 110 to 183 s each on 16 vCPUs (AMD EPYC, Intel Xeon).", "r²SCAN optical spectrum in VASP, 4 runs (104 to 107 atoms): 389 to 1,404 s each on 16 vCPUs (AMD EPYC, Intel Xeon)."]}